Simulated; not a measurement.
{"formula": "Rb2CaNpTe4", "space_group": "P2/m", "property": "orbital make-up of the electronic states", "method": {"name": "r²SCAN+rVV10, with Löwdin's projections of the states", "program": "our DFT code", "known_error": "In our tests on 61 crystals, our DFT code and VASP agreed within 0.05 eV on a centre and 1 point on a share nine times in ten, but another choice of orbitals often changes a share by 10 to 60% of itself, and typically moves a centre by 0.1 eV, or by 0.3 for an early metal's d and 0.7 for a metal's p."}, "notes": ["Our DFT code projects the states on free atoms' orbitals, made orthogonal by Löwdin's method, and our own script averages over energy, so counts and shares are approximate.", "A shell's centre is the mean energy of the middle 80% of its filled states, over all its element's atoms, and its marks are the means around their 10% and 90% points. Its count includes its share of the bonds, so a formally empty shell has one too.", "Energies are from the valence-band top, and states are counted down to −12 eV, or −17 for Rb 4p, Np 6d, Te 5s and Te 5p. A shell may have gaps between its marks, so its centre is a mean and needn't be a level. Weight in a distant band can pull a mark far out, and the centre too.", "In reality the 5f states of Np are much changed by spin–orbit coupling and by correlation, which are left out, so their figures are only a rough guide.", "The shares of the highest filled and the lowest empty state are means over any states that are degenerate with them. Those within 0.3 eV can differ, since a flatter band nearby can outweigh that state.", "The rest of the states lies in shells that aren't named, such as most elements' outer s, or in no orbital, as between the atoms. Most metals' empty p shells aren't projected on, so their neighbours' counts and shares take in part of that weight.", "The empty d shell of Ca is projected on for the shares, and not for the counts.", "The d shells of Ca and Np are wide enough to take in part of the neighbours' states, so their weight in the filled states can be too high.", "These states are calculated without spin–orbit coupling, which would split Rb 4p and Te 5p, and could mix or swap the make-up of the band edges.", "The remaining notes are on the crystal's structure and ground state.", "A partly filled 5f shell has several states in r²SCAN, and a calculation can end in one that is up to 0.1 eV per atom above the lowest, with another gap and another ranking of the magnetic orders.", "The ground state's moments on neptunium are the spins alone, without the orbital moments that spin–orbit coupling brings. The real moments on neptunium, and their order, may be quite different, or they may vanish.", "The ground state's two gaps alone don't show whether spin–orbit coupling has inverted the bands.", "r²SCAN+rVV10 can choose the wrong magnetic order, or give one to a crystal that really has none."], "caution": "The crystal's structure or ground state is in some doubt; see the notes after the results.", "values": {"filled_shells": {"Rb 4p": {"electrons_per_atom": 6.0, "centre_eV": -11.1, "lower_mark_eV": -11.4, "upper_mark_eV": -10.6}, "Np 6d": {"electrons_per_atom": 2.3, "centre_eV": null, "lower_mark_eV": null, "upper_mark_eV": -1.2}, "Np 5f": {"electrons_per_atom": 4.0, "centre_eV": -1.16, "lower_mark_eV": -1.8, "upper_mark_eV": -0.5}, "Te 5s": {"electrons_per_atom": 1.8, "centre_eV": -9.92, "lower_mark_eV": -10.7, "upper_mark_eV": -9.5}, "Te 5p": {"electrons_per_atom": 4.9, "centre_eV": -1.5, "lower_mark_eV": -2.6, "upper_mark_eV": -0.6}}, "shares_within_0.3_eV_of_the_valence_band_top_percent": {"Te 5p": 65, "Np 5f": 29, "Ca 3d": 2, "Np 6d": 1, "the rest": 2}, "shares_within_0.3_eV_of_the_conduction_band_bottom_percent": {"Np 5f": 77, "Te 5p": 17, "Np 6d": 2, "Ca 3d": 1, "the rest": 2}, "shares_of_the_highest_filled_state_percent": {"Te 5p": 61, "Np 5f": 37, "the rest": 1}, "shares_of_the_lowest_empty_state_percent": {"Np 5f": 76, "Te 5p": 20, "the rest": 4}}, "structure": {"cell": {"a": 7.965, "b": 4.566, "c": 8.723, "beta": 107.03}, "sites": [["Rb", "1a", 0, 0, 0], ["Rb", "1e", 0.5, 0.5, 0], ["Ca", "1f", 0, 0.5, 0.5], ["Np", "1g", 0.5, 0, 0.5], ["Te", "2m", 0.2465, 0, 0.7013], ["Te", "2n", 0.2738, 0.5, 0.2994]], "relaxed_in": "r²SCAN+rVV10", "starting_structure": "a calculated one from the Alexandria database"}, "ground_state": {"method": "r²SCAN+rVV10", "program": "our DFT code", "energy_above_hull_meV_per_atom": 40, "magnetic_order": "antiferromagnetic"}, "notes_on_the_results": {"notes": ["Part of Np 6d lies far down, among the s bands, which pull its lower mark down to −10.0 eV, and can pull its centre too, which comes out at −2.90 eV, so neither is given as a value.", "The highest energy at which Rb 4p holds most of the states is −10.78 eV, and the next band begins 0.05 eV above that.", "The remaining notes are on the crystal's structure and ground state.", "In r²SCAN+rVV10, a gap as narrow as this crystal's is often half the real one, or less."]}, "run_times": {"this_property": ["Our DFT code, r²SCAN+rVV10 single point with density of states, 2 runs (16 atoms, 84 k-points, 336-point k-mesh for the density of states, spin-polarised): 82 s to 2.4 min each on 16 vCPUs (AMD EPYC).", "Of these, the runs added for the analysis of the shells (methods run: r²SCAN+rVV10) used 22 vCPU-minutes.", "Of these, the runs added for the analysis of the band edges (methods run: r²SCAN+rVV10) used 39 vCPU-minutes.", "A calculation may also rest on runs that weren't added for it."]}}